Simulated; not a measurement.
{"formula": "LiTlSnBr4", "space_group": "P2_1/m", "property": "orbital make-up of the electronic states", "method": {"name": "r²SCAN+rVV10, with Löwdin's projections of the states", "program": "our DFT code", "known_error": "In our tests on 61 crystals, our DFT code and VASP agreed within 0.05 eV on a centre and 1 point on a share nine times in ten, but another choice of orbitals often changes a share by 10 to 60% of itself, and typically moves a centre by 0.1 eV, or by 0.3 for an early metal's d and 0.7 for a metal's p."}, "notes": ["Our DFT code projects the states on free atoms' orbitals, made orthogonal by Löwdin's method, and our own script averages over energy, so counts and shares are approximate.", "A shell's centre is the mean energy of the middle 80% of its filled states, over all its element's atoms, and its marks are the means around their 10% and 90% points. Its count includes its share of the bonds, so a formally empty shell has one too.", "Energies are from the valence-band top, and states are counted down to −17 eV. A shell may have gaps between its marks, so its centre is a mean and needn't be a level. Weight in a distant band can pull a mark far out, and the centre too.", "The shares of the highest filled and the lowest empty state are means over any states that are degenerate with them. Those within 0.3 eV can differ, since a flatter band nearby can outweigh that state.", "The rest of the states lies in shells that aren't named, such as most elements' outer s, or in no orbital, as between the atoms. Most metals' empty p shells aren't projected on, so their neighbours' counts and shares take in part of that weight.", "These states are calculated without spin–orbit coupling, which would split Br 4p, Sn 5p and Tl 6p.", "The remaining notes are on the crystal's structure and ground state.", "Without spin–orbit coupling, the gap in r²SCAN+rVV10 of a halide of Tl or Pb is typically about 10% too narrow.", "With spin–orbit coupling a gap in r²SCAN+rVV10 is usually too narrow, so it needn't be nearer the real one than the gap without."], "structure": {"cell": {"a": 6.935, "b": 7.188, "c": 8.865, "beta": 108.46}, "sites": [["Li", "2e", 0.2152, 0.25, 0.3082], ["Tl", "2e", 0.7567, 0.25, 0.9267], ["Sn", "2e", 0.7631, 0.25, 0.4165], ["Br", "2e", 0.4303, 0.25, 0.1329], ["Br", "2e", 0.4343, 0.25, 0.5833], ["Br", "4f", -0.0352, 0.5054, 0.2611]], "relaxed_in": "r²SCAN+rVV10", "starting_structure": "a calculated one from the Alexandria database"}, "values": {"filled_shells": {"Tl 6s": {"electrons_per_atom": 2.0, "centre_eV": -3.75, "lower_mark_eV": -4.8, "upper_mark_eV": -0.8}, "Tl 6p": {"electrons_per_atom": 0.8, "centre_eV": null, "lower_mark_eV": null, "upper_mark_eV": -1.4}, "Sn 5s": {"electrons_per_atom": 1.9, "centre_eV": -4.86, "lower_mark_eV": -6.5, "upper_mark_eV": -0.2}, "Sn 5p": {"electrons_per_atom": 1.4, "centre_eV": null, "lower_mark_eV": null, "upper_mark_eV": -1.6}, "Br 4p": {"electrons_per_atom": 5.5, "centre_eV": -1.92, "lower_mark_eV": -3.6, "upper_mark_eV": -0.7}}, "shares_within_0.3_eV_of_the_valence_band_top_percent": {"Br 4p": 71, "Sn 5s": 22, "Tl 6s": 3, "Sn 5p": 1, "Tl 6p": 1, "the rest": 1}, "shares_within_0.3_eV_of_the_conduction_band_bottom_percent": {"Sn 5p": 59, "Tl 6p": 22, "Br 4p": 9, "the rest": 9}, "shares_of_the_highest_filled_state_percent": {"Br 4p": 73, "Sn 5s": 19, "Tl 6s": 5, "Sn 5p": 1, "Tl 6p": 1, "the rest": 1}, "shares_of_the_lowest_empty_state_percent": {"Sn 5p": 53, "Tl 6p": 31, "Br 4p": 5, "the rest": 10}}, "ground_state": {"method": "r²SCAN+rVV10", "program": "our DFT code", "energy_above_hull_meV_per_atom": 56, "magnetic_order": "none"}, "notes_on_the_results": {"notes": ["Part of Tl 6p lies far down, among the s bands, which pull its lower mark down to −14.3 eV, and can pull its centre too, which comes out at −4.47 eV, so neither is given as a value.", "Part of Sn 5p lies far down, among the s bands, which pull its lower mark down to −12.8 eV, and can pull its centre too, which comes out at −3.63 eV, so neither is given as a value."]}, "run_times": {"this_property": ["Our DFT code, r²SCAN+rVV10 single point with density of states (14 atoms, 48 k-points, 504-point k-mesh for the density of states): 60 s on 16 vCPUs (Intel Xeon)."]}}